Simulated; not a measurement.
{"formula": "ZnPdF6", "space_group": "R-3", "property": "lattice thermal conductivity", "of": {"temperature_K": 600}, "method": {"name": "the phonons' Boltzmann equation with three-phonon, four-phonon and isotope scattering, and wave-like tunnelling between branches, on forces from r²SCAN", "program": "The DFT code, phono3py 4.13 and FourPhonon 1.3, with our own scripts for the force constants", "known_error": "In our test of r²SCAN near 300 K on 7 crystals with such strongly damped phonons, it was typically a factor of 1.4 from the measured value, and mostly too low."}, "notes": ["The conductivity is a mean over directions, for the perfect lattice as it is at 0 K, whether or not that survives to this temperature.", "The force constants were fitted to the forces in 170 randomly displaced supercells, with Born charges found by perturbation theory with r²SCAN.", "The strongest bonds set the cubic forces' share, which says little of a loosely held atom.", "The carriers' medians are weighted by the heat that each mode carries, and that of the free path needn't be the product of the other two. These medians follow whichever modes still carry the heat, so more scattering can raise them.", "Branches are counted from the lowest at each wavevector.", "The phonons' mesh has 1,089 wavevectors, and a listed mode's share of the heat is that of all its equivalent wavevectors together. The modes nearest Γ also stand for the longer waves that the mesh misses, so their shares, and those of the lowest frequencies, depend on the mesh. The four-phonon rates are sampled at random, so the lifetime and share of a mode that is scattered mostly that way can be far off.", "Tunnelling between branches is in the conductivity, and is left out of the shares of the heat and of the medians.", "The grains' walls are taken to scatter every phonon. The values by axis within one grain have the bulk crystal's tunnelling.", "Wavevectors q are in the reciprocal axes of the conventional cell.", "The remaining notes are on the crystal's structure and ground state.", "In our tests on compounds of Rh, Ir, Pd, Pt or Au with oxygen or a halogen, the gap in r²SCAN was typically 30 to 50% narrower than HSE06's, which may itself be too wide."], "caution": "Some of these results are doubtful; see the notes after them.", "structure": {"cell": {"a": 4.954, "c": 13.646}, "sites": [["Zn", "3a", 0, 0, 0], ["Pd", "3b", 0, 0, 0.5], ["F", "18f", 0.0102, 0.3594, 0.2485]], "relaxed_in": "r²SCAN", "starting_structure": "a measured one from the Crystallography Open Database"}, "values": {"conductivity_W_per_m_K": 3.4, "conductivity_by_axis_W_per_m_K": {"a": 3.0, "b": 3.0, "c": 4.2}, "isotopically_pure_conductivity_W_per_m_K": 3.4, "conductivity_in_100_nm_grains_W_per_m_K": 2.9, "conductivity_by_axis_within_one_100_nm_grain_W_per_m_K": {"a": 2.6, "b": 2.6, "c": 3.6}, "frequency_below_which_heat_is_carried_in_100_nm_grains_cm-1": {"50%": 68, "90%": 148}, "percent_of_heat_by_the_lowest_three_branches_in_100_nm_grains": 87, "lattice_thermal_diffusivity_mm2_per_s": 1.0, "isochoric_heat_capacity_MJ_per_m3_K": 3.24, "heat_carriers": {"median_free_path_nm": 10, "median_speed_km_per_s": 2.9, "median_lifetime_ps": 3.5, "percent_of_heat_capacity_that_carries_half_the_heat": 1.8}, "frequency_below_which_heat_is_carried_cm-1": {"50%": 62, "90%": 130}, "percent_of_heat_by_frequency_cm-1": {"0 to 25": 14, "25 to 50": 24, "50 to 75": 26, "75 to 100": 21, "100 to 125": 5, "125 to 150": 2, "150 to 175": 2, "175 to 200": 1, "200 to 225": 1, "over 225": 4}, "percent_of_heat_by_branch": {"1": 37, "2": 32, "3": 19, "4": 1, "5": 1, "6": 3, "7 to 24": 7}, "modes_that_carry_the_most_heat": [{"branch": 1, "at": "q = (1/11, 0, 0)", "equivalent_wavevectors": 6, "frequency_cm-1": 18, "speed_km_per_s": 3.4, "lifetime_ps": 28, "percent_of_heat": 4.2}, {"branch": 2, "at": "q = (1/11, 0, 0)", "equivalent_wavevectors": 6, "frequency_cm-1": 19, "speed_km_per_s": 3.9, "lifetime_ps": 19, "percent_of_heat": 3.8}, {"branch": 3, "at": "q = (1/11, 0, 0)", "equivalent_wavevectors": 6, "frequency_cm-1": 29, "speed_km_per_s": 4.7, "lifetime_ps": 8.5, "percent_of_heat": 2.5}, {"branch": 2, "at": "q = (0, 1/11, 1/3)", "equivalent_wavevectors": 6, "frequency_cm-1": 24, "speed_km_per_s": 3.0, "lifetime_ps": 15, "percent_of_heat": 1.8}, {"branch": 1, "at": "q = (1/11, 0, 1/3)", "equivalent_wavevectors": 6, "frequency_cm-1": 21, "speed_km_per_s": 2.0, "lifetime_ps": 30, "percent_of_heat": 1.5}, {"branch": 3, "at": "q = (0, 0, 1/3)", "equivalent_wavevectors": 2, "frequency_cm-1": 37, "speed_km_per_s": 4.4, "lifetime_ps": 12, "percent_of_heat": 1.3}, {"branch": 3, "at": "q = (1/11, 0, 1/3)", "equivalent_wavevectors": 6, "frequency_cm-1": 47, "speed_km_per_s": 4.4, "lifetime_ps": 5.1, "percent_of_heat": 1.3}, {"branch": 1, "at": "q = (0, 1/11, 1/3)", "equivalent_wavevectors": 6, "frequency_cm-1": 23, "speed_km_per_s": 2.4, "lifetime_ps": 18, "percent_of_heat": 1.3}], "heat_capacity_weighted_anharmonic_linewidth_percent_of_frequency": 6.2, "cubic_forces_at_classical_thermal_displacements_percent_of_harmonic": 24, "four_phonon_percent_of_heat_carrying_phonons_scattering": 17, "tunnelling_percent_of_conductivity": 13}, "ground_state": {"method": "r²SCAN", "program": "dft", "energy_above_hull_meV_per_atom": 0, "magnetic_order": "none"}, "notes_on_the_results": {"notes": ["The conductivity would be 18% higher without four-phonon scattering, and unchanged in the relaxation-time approximation.", "Our own correction for the longest sound waves, which phono3py's mesh samples poorly, gives 8% of the conductivity.", "Tunnelling isn't calculated again for the mean values without four-phonon scattering, with one isotope of each element and in grains, but is held at 0.44 W/(m K).", "By the fitted force constants, the lowest optical mode at Γ is 143 cm⁻¹, with 100% of its kinetic energy on F; and the lowest mode of the waves that double the cell, at q = (0, 1/2, 1), is 70 cm⁻¹, with 40% of its kinetic energy on Pd, 33% on F and 28% on Zn.", "At 600 K its phonons are strongly damped. Heat then also shifts their frequencies, which is left out, and can change the value by a third or more.", "A separate calculation of its harmonic spectrum, by frozen waves, found no imaginary mode at its own wavevectors."]}, "run_times": {"this_property": ["Drawing of randomly displaced supercells: 2 s on 4 vCPUs (Intel Xeon).", "r²SCAN single point, 174 runs: from 6 s (24 atoms, 9 k-points) to 27 s (40 atoms, 12 k-points) on 4 vCPUs (AMD EPYC), summing to 45 min.", "r²SCAN DFPT permittivity and Born charges with their ground state (8 atoms, 196 k-points, further k-points of its own for the field's response): 8 s on 16 vCPUs (AMD EPYC).", "phono3py and FourPhonon, phonon Boltzmann transport with three-phonon scattering and randomly sampled four-phonon processes, after a fit of force constants to given forces (8 atoms, 1,089 three-phonon q-points): 3.5 min on 16 vCPUs (AMD EPYC).", "Together these used 4.0 vCPU-hours."]}}